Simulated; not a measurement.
{"material": "amorphous As₃₈Ge₃₁Se₃₁", "nominal_atomic_percent": {"As": 38.0, "Ge": 31.0, "Se": 31.0}, "how_its_cells_were_made": "A learned potential (a NEP) cooled 6 melts of about 100 atoms (starting temperature 1200 K) at 0.7 K/ps, under 0.3 GPa, and another, PET-MAD, annealed them. VASP, in r²SCAN+rVV10 without spin, then relaxed each glass's atoms and volume at 0 K. The melts were cooled under a load, which was chosen to bring six trial glasses near their measured densities. So fast a quench leaves more disorder than a real glass has, and the composition may really crystallise or unmix.", "cell": "Number 5 of 6. One cell's values scatter about the glass's.", "atoms_in_the_cell": {"As": 38, "Ge": 31, "Se": 31}, "structure": {"method": "A learned potential's quench, last relaxed in r²SCAN+rVV10 by our DFT code.", "cubic_cell_side_angstrom": 13.782, "positions_angstrom": {"As": [[7.1, 3.15, 7.47], [1.76, 12.43, 6.8], [11.36, 6.92, 9.7], [11.7, 12.68, 6.91], [13.59, 13.52, 3.3], [9.53, 5.98, 8.35], [4.51, 5.49, 6.5], [9.48, 4.54, 1.1], [11.8, 13.28, 13.46], [10.68, 5.2, 12.81], [12.51, 4.07, 9.26], [9.42, 10.02, 8.01], [2.9, 11.4, 4.86], [13.14, 10.09, 13.01], [10.44, 6.34, 2.54], [13.64, 7.84, 12.04], [4.35, 13.12, 3.8], [10.88, 11.2, 5.09], [2.81, 7.38, 9.93], [1.15, 11.45, 3.03], [11.4, 3.03, 1.32], [7.91, 9.21, 9.84], [11.99, 7.58, 5.79], [1.83, 7.7, 5.84], [4.3, 7.76, 5.4], [2.97, 9.55, 8.77], [12.89, 9.74, 5.03], [2.08, 5.52, 7.06], [9.51, 7.34, 12.7], [4.2, 10.93, 10.38], [11.05, 4.28, 7.22], [11.46, 12.36, 2.99], [10.9, 10.04, 11.96], [13.59, 9.43, 9.03], [11.01, 7.98, 0.83], [2.3, 7.81, 12.31], [13.15, 7.24, 7.98], [6.64, 7.6, 8.51]], "Ge": [[9.98, 1.33, 0.04], [6.44, 10.86, 2.09], [9.43, 2.35, 7.42], [13.17, 6.59, 0.39], [6.12, 4.35, 12.69], [2.79, 10.22, 12.25], [1.36, 6.71, 3.63], [4.49, 1.05, 5.59], [13.47, 10.89, 7.12], [6.73, 0.05, 10.63], [12.8, 0.99, 11.76], [7.28, 6.48, 13.47], [6.84, 1.9, 5.26], [11.2, 9.4, 9.58], [0.28, 2.25, 8.63], [4.97, 9.04, 7.45], [4.79, 1.59, 0.39], [3.54, 0.49, 7.9], [5.19, 6.95, 10.37], [13.65, 13.56, 5.72], [1.07, 2.11, 12.52], [6.6, 11.32, 9.56], [4.17, 13.48, 10.29], [8.42, 7.69, 2.92], [9.73, 7.88, 6.73], [10.05, 0.51, 3.54], [1.23, 3.83, 5.41], [4.43, 4.49, 4.23], [1.6, 4.92, 0.12], [3.75, 11.22, 0.48], [11.14, 2.52, 10.6]], "Se": [[5.49, 4.6, 10.43], [11.17, 2.57, 3.66], [4.23, 4.03, 0.28], [1.13, 2.62, 1.02], [9.29, 0.35, 5.87], [5.76, 8.06, 12.4], [6.52, 12.15, 4.09], [0.57, 8.17, 1.97], [6.5, 6.74, 1.93], [13.38, 2.17, 6.27], [6.46, 3.59, 3.5], [2.88, 2.54, 4.19], [13.71, 0.12, 9.64], [4.36, 9.62, 2.12], [1.18, 4.23, 11.5], [2.12, 12.77, 1.25], [7.82, 7.9, 5.22], [6.83, 2.08, 12.77], [9.92, 0.95, 9.3], [3.11, 0.66, 12.28], [13.66, 4.84, 3.78], [8.48, 0.52, 1.8], [5.86, 11.25, 7.25], [9.36, 3.99, 11.21], [5.93, 12.14, 0.09], [10.13, 12.32, 12.06], [2.62, 2.69, 8.57], [8.63, 9.87, 1.83], [6.22, 1.07, 8.36], [3.4, 5.99, 2.67], [0.83, 11.43, 11.65]]}}, "density": {"method": "The volume that VASP's r²SCAN+rVV10 gave after the learned potential's quench.", "known_error": "It was about 4% under the measured density in 32 chalcogenide glasses and films.", "g_per_cm3": 4.79}, "thermal_conductivity": {"method": "Calculated by the harmonic theory of Allen and Feldman, in r²SCAN+rVV10 without spin, by our plane-wave PAW DFT code. That relaxed the cell's atoms again at its volume, to 0.003 eV/Å, and found its force constants by perturbation theory, at 300 eV and Γ. They were interpolated to 4×4×4 wavevectors. The long-ranged forces of the Born charges are left out in this cell, and the levels there are smeared by 0.05 eV. A mode's diffusivity sums its couplings to the others by the heat flux, and we gave that sum's delta function a Gaussian's standard deviation of 0.46 meV, which is four spacings of the lower half of the modes. The modes have Bose–Einstein statistics, and the structure is frozen at every temperature. Anharmonicity, the long free paths of sound waves, any electrons' heat and a film's interfaces are left out.", "known_error": "It usually reads low, and it failed its check on changes. For about 35 chalcogenide glasses and films at room temperature, it gave a median of about 0.75 of the measured value, and 0.6 to 1.15 for eight in ten. Most bulk selenides read about 0.7, as did Ge₂Sb₂Te₅, the best-measured film, while one laboratory's films and two Te-rich glasses mostly read high. It followed the changes among bulk Ge–Ga–Se glasses, but among like tellurides it did worse than assuming none. Other temperatures are unchecked, and many such glasses soften or crystallise below 600 K.", "at_300_k_w_per_m_k": 0.184, "along_x_y_and_z_at_300_k_w_per_m_k": [0.19, 0.18, 0.182], "by_temperature_w_per_m_k": {"100 K": 0.165, "150 K": 0.176, "200 K": 0.181, "250 K": 0.183, "300 K": 0.184, "400 K": 0.186, "500 K": 0.186, "600 K": 0.187}, "notes_on_the_results": {"cautions": ["Its response to a field was very uneven, or off by over 10% by the program's estimate, so it was run again without the field."]}}, "run_times": ["r²SCAN+rVV10 relaxation, perturbation theory with a field and Allen–Feldman sums in our DFT code (100 atoms): 1,079 s on 16 vCPUs (AMD EPYC).", "r²SCAN+rVV10 relaxation, perturbation theory and Allen–Feldman sums in our DFT code (100 atoms): 852 s on 16 vCPUs (AMD EPYC)."]}